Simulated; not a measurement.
{"formula": "Ba3MgNb2O9", "space_group": "P-3m1", "property": "the electronic and static permittivities, Born charges and optical vibrations at Γ", "method": {"name": "the dielectric response, starting from the crystal as relaxed in r²SCAN+D4", "program": "our DFT code", "run_in": "r²SCAN+D4", "as_run": ["Our DFT code calculated the response to a field by perturbation theory in r²SCAN, and the vibrations at Γ from displacements in r²SCAN+D4, for the relaxed crystal."], "by_quantity": ["birefringence: r²SCAN, of the electrons alone, at long wavelengths; in size", "electronic permittivity: r²SCAN", "refractive index: r²SCAN, of the electrons alone, at long wavelengths"], "in_general": "Perturbation theory gives the electronic permittivity and, except in most magnets, the Born charges. Where it can't take the ground state's functional, another stands in. Harmonic vibrations give the ions' part. Against measurements, r²SCAN's electronic permittivity was typically 5% off (HSE06's 2%), at worst 31% high or 66% low, and the top frequency 3%. Across 120 crystals, r²SCAN's static permittivity was typically 4% off below 20, and 21% above. Our DFT code gives the electrons' response and force constants. A repeat uses VASP. Our own scripts take slopes where runs give only forces or Berry phases, impose symmetry and sum rules, find the modes, and apply Gonze and Lee's formulas."}, "notes": ["Our DFT code calculated the response to a field by perturbation theory in r²SCAN, and the vibrations at Γ from displacements in r²SCAN+D4, for the relaxed crystal."], "values": {"electronic_permittivity": "4.49 (in r²SCAN)", "static_permittivity": 37.3, "refractive_index": "2.12 (in r²SCAN)", "birefringence": "0.033 (in r²SCAN)", "lowest_optical_vibration_at_Γ_in_cm⁻¹": 100, "highest_vibration_at_Γ_without_the_longitudinal_shift_in_cm⁻¹": 792, "highest_vibration_at_Γ_with_the_longitudinal_shift_in_cm⁻¹": 795}, "structure": {"cell": {"a": 5.773, "c": 7.085}, "sites": [["Ba", "1a", 0, 0, 0], ["Ba", "2d", "1/3", "2/3", 0.3333], ["Mg", "1b", 0, 0, 0.5], ["Nb", "2d", "1/3", "2/3", 0.8211], ["O", "3e", 0.5, 0, 0], ["O", "6i", 0.1716, 0.8284, 0.6743]], "relaxed_in": "r²SCAN+D4", "starting_structure": "a measured one from the Crystallography Open Database"}, "notes_on_the_results": {"notes": ["Electronic permittivity ε∞, with the ions held: 4.54 in the plane of a and b and 4.40 along c, with a mean of 4.49. Well below the gap and above the vibrations, the mean gives a refractive index of 2.120, and the birefringence is 0.033, with the lower index for a field along c.", "Born charges in e, as means over directions: Ba1 +2.72 (principal values +2.03, +3.06 and +3.06), Ba2 +2.78 (principal values +2.62, +2.62 and +3.11), Mg +2.86, Nb +6.56, O1 −2.96 (principal values −5.17, −1.88 and −1.82), O2 −2.56 (principal values −3.66, −2.02 and −2.01).", "Static permittivity, with the ions free and the cell held: 42.9 in the plane of a and b and 26.2 along c, with a mean of 37.3. Of the 32.8 that the ions add to the mean, 11.2 comes from the vibration at 202 cm⁻¹ (kinetic energy 57% O and 39% Nb), 10.6 from that at 141 cm⁻¹ (43% Ba, 43% O and 13% Nb) and 3.46 from that at 279 cm⁻¹ (43% O, 35% Mg and 21% Nb). The lowest vibration that adds 0.1 or more is at 100 cm⁻¹ (95% Ba), and adds 0.65. The polar vibrations' mean frequency, weighted by what each adds and taken over inverse squares, is 170 cm⁻¹.", "Optical vibrations at Γ, without the longitudinal shift, run from 100 to 792 cm⁻¹, and number 42. The lowest one's kinetic energy is 95% Ba, and the highest one's 99% O. With the field that a long polar wave brings, the highest frequency in any direction is 795 cm⁻¹."]}, "run_times": {"this_calculation": ["Our DFT code, r²SCAN+D4 finite-difference Γ-point phonons with their ground state (15 atoms, 4×4×4 k-mesh): 29 s on 16 vCPUs (AMD EPYC).", "Our DFT code, r²SCAN DFPT permittivity and Born charges with their ground state (15 atoms, 4×4×4 k-mesh, 4×4×4 k-mesh for the density and further k-points of its own for the field's response): 18 s on 16 vCPUs (Intel Xeon).", "Together these used 13 vCPU-minutes."]}}